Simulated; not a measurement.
{"formula": "ZnSO4·H2O", "space_group": "C2/c", "property": "Seebeck coefficient against doping and temperature", "of": {"carriers": "electrons"}, "method": {"name": "Boltzmann equation at a constant relaxation time, on r²SCAN's bands with spin–orbit coupling", "program": "The DFT code and BoltzTraP2 26.3.1", "known_error": "In our only tests with gaps over 1 eV in r²SCAN, on three oxides and TiCoSb, whose gaps reach 2.2 eV, it fell short of all 14 measured coefficients, typically by a third."}, "notes": ["BoltzTraP2 interpolated the bands from 136 k-points that symmetry leaves distinct, and misses further points near the edges by about 1 meV.", "Each mass is that of one parabolic band with as many electrons and the same conductivity or Seebeck coefficient.", "The values without an axis are for grains of all orientations side by side. In so low a symmetry the axes are the conductivity's principal ones, which are found anew at each doping and temperature.", "While one sign of carrier conducts, the coefficient depends on how the relaxation time changes with energy, and not on its length. The second set of values has scattering in proportion to the density of states, which in doped crystals missed measurements by more, nearly always falling short, and sometimes had the wrong sign.", "The highest power factor is sought among the dopings of 10¹⁷ to 10²¹ per cm³ that give the coefficient the carriers' own sign, and leave the Fermi level within 0.5 eV of the gap.", "Doping only moves the Fermi level in the static crystal's bands, which is crude at 10²¹ per cm³. Phonon drag and polarons are left out, and whether the crystal can be so doped or so heated isn't calculated.", "The remaining notes are on the crystal's structure and ground state.", "The gap in r²SCAN is typically 20 to 30% too narrow, by our tests."], "caution": "Some of these results are doubtful; see the notes after them.", "values": {"net_doping_per_cm3": [1e+18, 1e+19, 1e+20, 1e+21], "seebeck_coefficient_microvolt_per_K": {"300 K": [-404, -214, -69, null], "600 K": [-495, -299, -125, null], "900 K": [-548, -351, -167, null]}, "seebeck_coefficient_with_scattering_by_density_of_states_microvolt_per_K": {"300 K": [-355, -171, -45, null], "600 K": [-446, -252, -88, null], "900 K": [-498, -302, -124, null]}, "seebeck_coefficient_by_axis_microvolt_per_K": {"best conducting": {"300 K": [-404, -214, -69, null], "600 K": [-495, -299, -125, null], "900 K": [-548, -351, -167, null]}, "second": {"300 K": [-404, -214, -69, null], "600 K": [-494, -299, -124, null], "900 K": [-548, -351, -166, null]}, "third": {"300 K": [-404, -214, -69, null], "600 K": [-494, -299, -124, null], "900 K": [-548, -351, -167, null]}}, "conductivity_over_relaxation_time_1e18_per_ohm_m_s": {"300 K": [0.055, 0.55, 5.3, null], "600 K": [0.054, 0.54, 5.2, null], "900 K": [0.053, 0.53, 5.1, null]}, "conductivity_over_relaxation_time_by_axis_1e18_per_ohm_m_s": {"best conducting": {"300 K": [0.059, 0.58, 5.6, null], "600 K": [0.057, 0.57, 5.6, null], "900 K": [0.056, 0.56, 5.5, null]}, "second": {"300 K": [0.055, 0.55, 5.3, null], "600 K": [0.054, 0.53, 5.2, null], "900 K": [0.052, 0.52, 5.1, null]}, "third": {"300 K": [0.053, 0.53, 5.1, null], "600 K": [0.051, 0.51, 5.0, null], "900 K": [0.05, 0.5, 4.9, null]}}, "fermi_level_above_the_conduction_band_bottom_eV": {"300 K": [-0.06, 0.01, 0.15, null], "600 K": [-0.17, -0.04, 0.13, null], "900 K": [-0.3, -0.12, 0.11, null]}, "conductivity_mass_in_electron_masses": {"300 K": [0.51, 0.51, 0.53, null], "600 K": [0.52, 0.52, 0.54, null], "900 K": [0.53, 0.54, 0.55, null]}, "seebeck_mass_in_electron_masses": {"300 K": [0.5, 0.5, 0.51, null], "600 K": [0.5, 0.51, 0.51, null], "900 K": [0.51, 0.51, 0.51, null]}, "highest_power_factor_over_relaxation_time_1e10_W_per_m_K2_s": {"300 K": 2.9, "600 K": 8.2, "900 K": 15}, "doping_at_that_power_factor_per_cm3": {"300 K": 3e+19, "600 K": 9e+19, "900 K": 2e+20}, "seebeck_coefficient_at_that_power_factor_microvolt_per_K": {"300 K": -130, "600 K": -132, "900 K": -135}, "gap_of_these_bands_eV": 5.25}, "structure": {"cell": {"a": 6.822, "b": 7.713, "c": 7.497, "beta": 116.1}, "sites": [["Zn", "4c", 0.25, 0.25, 0], ["H", "8f", 0.0878, 0.0415, 0.7056], ["S", "4e", 0, 0.4103, 0.25], ["O", "4e", 0, 0.8837, 0.25], ["O", "8f", 0.0179, 0.3016, 0.0968], ["O", "8f", 0.1975, 0.4771, 0.8408]], "relaxed_in": "r²SCAN", "starting_structure": "a measured one from the Crystallography Open Database"}, "ground_state": {"method": "r²SCAN", "program": "dft", "energy_above_hull_meV_per_atom": 0, "magnetic_order": "none"}, "notes_on_the_results": {"notes": ["The bands have a gap of 5.25 eV, against a gap of 5.25 eV without spin–orbit coupling.", "Within 0.3 eV of their bottom, the conduction bands have minima at Γ (one valley).", "A null Seebeck coefficient at one doping is where the Fermi level would lie over 0.5 eV beyond the gap, which wasn't calculated."]}, "run_times": {"this_property": ["r²SCAN+SOC single point with band energies, 3 runs (18 atoms, 63 k-points): from 10 s (bands at 12 k-points) to 18 s (bands at 78 k-points) on 16 vCPUs (AMD EPYC), summing to 44 s.", "BoltzTraP2, band interpolation and Boltzmann transport (18 atoms, 8 bands, 136 irreducible k-points): 5 s on 4 vCPUs (AMD EPYC).", "BoltzTraP2, band interpolation and search for valleys (18 atoms, 8 bands, 136 irreducible k-points): 3 s on 4 vCPUs (AMD EPYC).", "Together these used 12 vCPU-minutes."]}}